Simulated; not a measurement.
{"formula": "YPSe3S", "space_group": "P-1", "property": "point defect", "of": {"defect": "Se on S's site"}, "method": {"name": "r²SCAN+rVV10 supercell at one k-point, searched from several starting structures in PBEsol, corrected for its size, and set against HSE06's band edges", "program": "VASP 6.6.1, with our DFT code for the band edges and the permittivity, and pydefect 0.10.1 for the correction"}, "notes": ["Charges from +4 to −2 were calculated, in a supercell of 48 atoms whose images lie 11.0 Å apart. There, at one mean-value k-point, away from Γ, VASP relaxed 20 defect structures with PBEsol, and then, with r²SCAN+rVV10, the best at each charge that the defect held. A relaxation stops, often at its first step in the second functional, once it is predicted to gain under 4 meV more in the first or 8 meV in the second, and that gain is counted. One that runs out of steps may have up to 50 meV left. The size correction (after Kumagai and Oba) uses a static permittivity of 5.5 to 10.8 by axis.", "An electron that might trap itself beside it wasn't sought. Only the nearest neighbours are listed, so longer bonds may be left out.", "The remaining notes are on the crystal's structure and ground state.", "The gap in r²SCAN+rVV10 is typically 20 to 30% too narrow, by our tests."], "caution": "Some of these results are doubtful; see the notes after them.", "values": {"stable_charges": null, "transition_levels": null, "formation_energy_with_fermi_level_at_valence_band_top_eV": null, "formation_energy_with_fermi_level_in_mid_gap_eV": null}, "structure": {"cell": {"a": 6.664, "b": 6.819, "c": 7.162, "alpha": 84.92, "beta": 88.39, "gamma": 80.21}, "sites": [["Y", "2i", 0.2122, 0.1963, 0.0662], ["P", "2i", 0.3076, 0.7704, 0.7986], ["Se", "2i", 0.0753, 0.0421, 0.7341], ["Se", "2i", 0.1225, 0.533, 0.7679], ["Se", "2i", 0.4276, 0.2614, 0.3846], ["S", "2i", 0.3949, 0.7772, 0.0727]], "relaxed_in": "r²SCAN+rVV10", "starting_structure": "a calculated one from the Open Quantum Materials Database"}, "ground_state": {"method": "r²SCAN+rVV10", "program": "our DFT code", "energy_above_hull_meV_per_atom": 15, "magnetic_order": "none"}, "notes_on_the_results": {"notes": ["The band edges are HSE06's, by our DFT code, 2.1 eV apart. Aligned by the mean electrostatic potential, HSE06's valence-band top lies 0.30 eV below r²SCAN+rVV10's, and its conduction-band bottom 0.27 eV above r²SCAN+rVV10's, whose gap is 1.58 eV with the supercell's settings. Unless it is said below, a deep level stays put while those edges move, so its depth changes by that edge's shift.", "The defect's levels aren't settled, since at a charge of +4 the whole cell rearranged. Started from the same rearrangement, the perfect supercell gains nothing that matters in PBEsol, so the rearrangement is the defect's own, and reaches too far for this cell.", "The study goes on without counting those runs of the defect, so none of the numbers below is settled. That leaves no calculated state at a charge of +4, though one there may be stable. It may lie far lower, so any formation energy below may be far too high, and any charge beyond those that were calculated is a guess. As the Fermi level rises through the gap, the defect's charge goes from +1 to 0. (+1/0) lies 0.32 eV above the valence-band top and 1.83 eV below the conduction-band bottom: its hole traps itself on a pair of Se that were 3.72 Å apart. That comes from the closed shell's own orbital, counted from the band edge, which avoids the self-interaction that spreads such a carrier. This level moves with that edge, so HSE06's shift is no part of its depth. This study doesn't try the perfect crystal, which may trap a hole as deeply by itself.", "At a charge of 0, it has 1 P at 2.23 Å and 2 Y at 2.93 to 3.02 Å, where S had 1 P at 2.07 Å and 2 Y at 2.80 to 2.91 Å. At a charge of +1 the defect has the trapped hole. It is shared by two Se, which close from 3.72 to 3.14 Å and hold 37% and 35% of its orbital.", "Formation energy, not settled: −0.04 eV with the Fermi level in mid-gap (−0.36 eV at the valence-band top and −0.04 eV at the conduction-band bottom), under the conditions of growth that favour the defect most, with chemical potentials, counted from the elements at 0 K, of 0.00 eV for Se and −0.36 eV for S, in equilibrium with solid YPSe₄ (structure by analogy) and solid YPS₄ from the Materials Project. Where the energy is below zero, the defect would form until it had moved the Fermi level. These energies put the crystal 15 meV per atom above its competing phases of other formulas, which is within the functional's error, so it is taken as level with them, which narrows the chemical potentials' range or fixes them.", "At a charge of +1 the defect can capture an electron from the conduction-band bottom, which frees 1.83 eV. Its luminescence isn't settled, since its levels aren't, so these numbers are only for information. The atoms then move, by 5.2 amu^½ Å in mass-weighted distance, and give 0.55 eV to phonons, so the emission peaks at 1.28 eV. Of that relaxation, 0.09 eV is the correction for the cell's size, mostly for the ions' polarisation beyond it. The motion and its forces are only those within the cell. By the forces that set off that motion, the phonons' mean energy is 33 meV, and so the Huang–Rhys factor is 17. That makes the band 0.31 eV wide at half its height in the cold, and 0.42 eV at 300 K. The two states' parabolas cross 0.75 eV up, which is the classical barrier to capture without light. Any error in HSE06's gap passes into these energies.", "At a charge of +4 at least one starting structure didn't settle, or rearranged the whole cell, and is left out.", "These further numbers aren't settled. A state at a charge of +4 isn't counted, since the whole cell rearranged. If it is counted, then by r²SCAN+rVV10's own states, at +4, +3, +2 and 0, without the trapped one, the uncounted state at a charge of +4 misses being stable by 0.04 eV.", "The remaining notes are on the crystal's structure and ground state.", "Another structure of this formula, one from OQMD in space group P-1 too but with its atoms arranged differently, lies 13 meV per atom below the crystal."], "on_the_method": {"known_error": "This sort of defect wasn't checked systematically, but donors' levels deeper than 0.1 eV were 0.4 eV from measured ones on average, and anion vacancies' 0.6 eV; formation energies were 0.5 eV off for Schottky and Frenkel pairs, nearly all in halides, and a like calculation of neutral oxygen vacancies was 0.8 eV off."}}, "run_times": {"this_property": ["Our DFT code, r²SCAN single point (12 atoms, 36 k-points): 11 s on 4 vCPUs (AMD EPYC).", "Our DFT code, r²SCAN single point (12 atoms, 140 k-points): 12 s on 16 vCPUs (AMD EPYC).", "Our DFT code, r²SCAN single point with band energies, 2 runs (12 atoms, 36 k-points): 9 s (bands at 66 k-points) and 17 s (bands at 126 k-points) on 16 vCPUs (AMD EPYC).", "Our DFT code, r²SCAN single point with band energies, 3 runs (12 atoms): from 16 s (60 k-points, bands at 4 k-points) to 18 s (36 k-points, bands at 15 k-points) on 4 vCPUs (AMD EPYC), summing to 51 s.", "Our DFT code, HSE06 single point with band energies (12 atoms, 36 k-points, bands at 5 k-points): 3.5 min on 16 vCPUs (AMD EPYC).", "Our DFT code, r²SCAN DFPT Γ-point phonons, permittivity and Born charges with their ground state (12 atoms, 48 k-points, further k-points of its own for the field's response): 71 s on 16 vCPUs (Intel Xeon).", "pydefect, finite-size charge corrections, 26 runs: 2 to 3 s each on 4 vCPUs (AMD EPYC), summing to 73 s.", "Its runs, timed or not, include those on the perfect crystal, and any on an element, but not those behind its hull of competing phases."]}}